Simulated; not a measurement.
{"formula": "CaMg6VO8", "space_group": "P4/mmm", "property": "electronic permittivity and Born charges", "method": {"name": "HSE06 perturbation theory, with the ions held, on the structure from r²SCAN+U (U = 1 eV on V), in its magnetic order", "program": "dft", "known_error": "In our tests of HSE06 on 15 magnetic insulators, beside four in which it gave no value or didn't finish, the electronic permittivity was typically 6% from the measured one, and no crystal's mean error was much over 10%, except in two compounds of Eu, whose values were 20 and 51% too high."}, "notes": ["The indices and the reflectance, at normal incidence, hold well below the gap and above the vibrations, and the polarisability is by Clausius and Mossotti's relation. A single permittivity is a mean over directions, and the single index and the reflectance follow from the mean electronic permittivity. The principal indices are listed lowest first, and the birefringence is their spread.", "Tensors have x along a and y in the plane of a and b, and a Born tensor is that of the atom at its site's listed position, with a row for each direction of the field. An element's sites are numbered in the structure's order.", "The structure's stability wasn't tested in HSE06.", "The remaining notes are on the crystal's structure and ground state.", "In our tests on oxides, the gap in r²SCAN with a U missed measured ones by 0.5 eV on average, and was about as often too wide as too narrow.", "r²SCAN+U can choose the wrong magnetic order, or give one to a crystal that really has none."], "caution": "The crystal's structure or ground state is in some doubt; see the notes after the results.", "structure": {"cell": {"a": 4.327, "c": 8.589}, "sites": [["Ca", "1a", 0, 0, 0], ["Mg", "1b", 0, 0, 0.5], ["Mg", "1d", 0.5, 0.5, 0.5], ["Mg", "4i", 0, 0.5, 0.2574], ["V", "1c", 0.5, 0.5, 0], ["O", "2e", 0, 0.5, 0.5], ["O", "2f", 0, 0.5, 0], ["O", "2g", 0, 0, 0.2651], ["O", "2h", 0.5, 0.5, 0.2552]], "relaxed_in": "r²SCAN+U (U = 1 eV on V)", "starting_structure": "a calculated one from the Materials Project"}, "values": {"electronic_permittivity": 3.35, "refractive_index": 1.83, "principal_refractive_indices": [1.797, 1.846, 1.846], "birefringence": 0.049, "reflectance_below_the_gap": 0.086, "electronic_polarisability_Å3_per_formula_unit": 16.9, "electronic_permittivity_tensor": [[3.41, 0, 0], [0, 3.41, 0], [0, 0, 3.23]], "born_charges_e": [{"site": "Ca", "mean": 2.37, "tensor": [[2.57, 0, 0], [0, 2.57, 0], [0, 0, 1.98]]}, {"site": "Mg1", "mean": 2.03, "tensor": [[2.01, 0, 0], [0, 2.01, 0], [0, 0, 2.08]]}, {"site": "Mg2", "mean": 2.11, "tensor": [[2.04, 0, 0], [0, 2.04, 0], [0, 0, 2.24]]}, {"site": "Mg3", "mean": 2.06, "tensor": [[2.07, 0, 0], [0, 2.03, 0], [0, 0, 2.08]]}, {"site": "V", "mean": 1.7, "tensor": [[1.74, 0, 0], [0, 1.74, 0], [0, 0, 1.61]]}, {"site": "O1", "mean": -2.07, "tensor": [[-2.01, 0, 0], [0, -2.02, 0], [0, 0, -2.17]]}, {"site": "O2", "mean": -2.08, "tensor": [[-2.69, 0, 0], [0, -2.02, 0], [0, 0, -1.54]]}, {"site": "O3", "mean": -2.05, "tensor": [[-2.02, 0, 0], [0, -2.02, 0], [0, 0, -2.11]]}, {"site": "O4", "mean": -2.02, "tensor": [[-1.88, 0, 0], [0, -1.88, 0], [0, 0, -2.3]]}]}, "ground_state": {"method": "r²SCAN+U", "program": "dft", "energy_above_hull_meV_per_atom": 77, "magnetic_order": "antiferromagnetic"}, "notes_on_the_results": {"notes": ["The remaining notes are on the crystal's structure and ground state.", "Learned potentials relaxed some other structures of this formula and put them higher, and DFT didn't calculate them, so one may still be lower.", "The lowest calculated mixture of competing phases rests on the fitted energy of V, with which that metal's compounds are usually off by 0.1 eV for each of its atoms, and seldom by over 0.3. Alloys and other metal-rich compounds of V are left out in r²SCAN+U, and one of them might lower the mixture."]}, "run_times": {"this_property": ["HSE06 single point (32 atoms, 18 k-points, spin-polarised): 32 s on 16 vCPUs (Intel Xeon).", "HSE06 DFPT permittivity and Born charges with their ground state (32 atoms, 18 k-points, further k-points of its own for the field's response, spin-polarised): 4.3 min on 32 vCPUs (Intel Xeon).", "Together these used 2.5 vCPU-hours."]}}